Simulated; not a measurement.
{"film": "amorphous Ga–Zn oxide (Ga:Zn = 1:2)", "defect": "one added H", "series": "Added H atoms in amorphous Ga–Zn oxide (Ga:Zn = 1:2), from site to site", "method": "Plane-wave PAW DFT in our DFT code, at the one k-point (¼, ¼, ¼) and at the film's own fixed lattice. r²SCAN found the structures, with the middle of a smooth cutoff at 330 eV in the searches and then at 540 eV. HSE06, DD-PBE0 and HISS are single points at those structures, at 510 eV. DD-PBE0 has 1/ε∞ = 0.302 of exact exchange, by the film's calculated ε∞, and HISS is a double range-separated hybrid. An even number of electrons was relaxed without spin, and then tested for a lower magnetic state in r²SCAN, but in the hybrids only at saddles with a narrow gap. \"HSE06, relaxed\" is no single point, but has each structure converged again in HSE06. At each charge DFT relaxed starting structures about the site, and for a full shell that stayed there a learned potential proposed more. The lowest form at the site was taken, which needn't be the lowest in the cell. Where hops were searched, it then settled, step by step, into any lower minimum that it reaches with its electrons kept, either over less than 0.2 eV or, if that minimum is no hop away, by a way no higher than its lowest hop. Values are for the settled form unless they say otherwise. H was searched throughout one sphere, of radius 3.5 Å about an O, so its forms lie at different places. At +1 it's a hydroxyl. At −1 it was searched as H⁻ on metal, and separately as a hydroxyl beside two electrons that metals trap within 4.2 Å of the H, and a level takes the lower of those in each method unless it says otherwise. That second search mostly began by drawing two metals together as the O between them made way. It had no learned potential, hops or settling, so how fast its form arises is unknown, and charge 0 wasn't started from it. A formation energy has the Fermi level at the conduction edge, counts O from ½O₂ and H from ½H₂ at rest, and has Kumagai and Oba's correction for a charge's images. A level (q/q′) is the Fermi level at which those charges tie. Levels are counted from the same method's conduction edge in the perfect cell, with its atoms at rest, so a negative one is in the gap and a positive one in the band. That edge is at Γ, from a 2×2×2 mesh. Electrons that spread over more than a quarter of the atoms are the band's, and give no value. Atoms' shares and charges, lengths and harmonic wavenumbers are r²SCAN's. A free energy adds the ideal gas and three modes for each atom that comes or goes, and no other change in the film's vibrations or edges. To see whether the glass itself had relaxed, each full shell's form was undone, with any missing O put back in the best of up to 25 holes. A form one hop away wasn't, and may include such a gain. It's the end of one of the lowest few hops, and others may end lower. In, Ga and Zn count as bonded to O within 2.65, 2.35 and 2.5 Å, and to H within 2.45, 2.2 and 2.25. A bond to O is broken or made if it passes that by 0.15 Å on both sides. Coordinates are in Å from the O, the vacant site, the H or the middle of two H.", "film's_making": "The film is modelled by 7 cubic, periodic and stoichiometric cells of 156 atoms, with no surface and no hydrogen of their own. A learned potential cooled each from a melt, at 30 K/ps from 1,900 to 700 K, at no pressure. Most compositions were cooled more slowly, but those like this one then tend to crystallise. 1 more of this film's cells was dropped for beginning to crystallise. r²SCAN relaxed the cells to zero pressure, though a cube keeps a shear stress of about 1 GPa, and aged them: it put a vacancy (neutral, and +2) or a proton at each O, or a hydride beside each metal atom, relaxed, undid that and relaxed again, and kept any form that was over 0.04 eV lower with no O–O or metal–metal bond. A wider search can still find lower ones. A sputtered or ALD film isn't made so, and its structure may differ.", "known_errors": "At 34 sites r²SCAN's search was repeated with twice the effort and another seed. Of their 60 forms, 49 kept their energy within 0.05 eV. Seven came out lower, by up to 0.4 eV (about 30% of r²SCAN's gap), and four higher, by up to 0.75. Forms in five compositions were relaxed again in cells eight times as large, in r²SCAN at the lower cutoff and with no new search. Some bare vacancies then gave their electrons to the band, and fell by 0.4 to 1.5 eV (30% of r²SCAN's gap or more), so the small cell can hold forms that a film wouldn't. They were all three neutral ones whose filled level lay within 0.3 eV of the conduction edge, three of 13 from there to 0.7, and seven of nine at +1 within 0.6, but none of 13 deeper forms. With electrons kept at the defect, 39 levels moved by 0.05 eV (root mean square; 4% of that gap), and 81 formation energies by 0.06, but 20 others, in which more than five atoms move over 0.5 Å, by 0.18 (15%). At the same structures, 16 r²SCAN levels differed in VASP by 0.04 eV, and 40 formation energies by 0.07 (root mean squares; 3 and 5% of the gap). From each method's conduction edge, 29 levels lay on average 0.57 eV higher in r²SCAN than in the RPA with G₀W₀'s edge, and 0.40 higher in HSE06 (19 and 14% of G₀W₀'s gap). DD-PBE0's and HISS's differed from the RPA's by 2 and 5% of it (root mean squares), though their gaps are 17% wider. Those tests were made before the hydroxyl was searched at −1. With about twice the starts its energy stayed within 0.05 eV at 17 of 24 sites, fell at six, by up to 0.3 eV (about 25% of r²SCAN's gap), and rose at one, by 0.4. A site then also starts from the whole cell's other minima, which lowered about one in eight, by a median of 0.3 eV and up to 1.2. Others may be missed by as much. In cells eight times as large, 20 forms with two electrons trapped beside one H were relaxed again too. Five of the nine whose filled level lay over r²SCAN's conduction edge or within 0.3 eV of it gave them to the band, but none of 11 deeper ones. With their electrons kept, their levels moved by 0.05 eV (root mean square; 3% of r²SCAN's gap). With the hydroxyl, 13 r²SCAN levels differed in VASP by 0.02 eV (2% of the gap), and 11 lay on average 0.57 eV over the RPA's, HSE06's 0.36 over, DD-PBE0's 0.04 under and HISS's 0.06 over (19, 12, 1 and 2% of G₀W₀'s gap). The correction for images puts its whole charge at the H, which by a model of two point charges lowers its level by about 0.02 eV.", "lab_check": "We found no measured thermodynamic level or formation energy of this defect in an amorphous film, so those and their trends with composition are unchecked. r²SCAN and HSE06 make H a shallow donor in crystalline ZnO, In₂O₃ and β-Ga₂O₃, as H or muonium is observed to be, while DD-PBE0 and HISS put its (+1/−1) level 0.3 eV under β-Ga₂O₃'s conduction edge. In dense amorphous InGaZnO₄ each method makes the lowest H⁺ stabler than the lowest H⁻ up to the conduction edge, in all eight cells, and in HSE06 no neutral atom was stable at any of 58 sites, as measured carriers and muons imply. A hydroxyl beside two trapped electrons, which was searched after that check, is stabler than the cell's lowest H⁺ at the edge in one of them in DD-PBE0 and HISS, and in none in r²SCAN or HSE06. With no bar set, H⁻'s filled level there (at the 50 or so sites where it stood out from the valence band) was on average 27% shallower in HSE06 than a measured state that grows with H but may be OH's, and 3 to 6% deeper in HISS and DD-PBE0. Five of hydrogen's harmonic wavenumbers in crystalline ZnO and In₂O₃ were 5.3% from measured ones in r²SCAN (root mean square, with the stretches' anharmonicity taken out), which just misses our bar of 5%. HSE06's gap of amorphous InGaZnO₄ is 21% under measured ones, and DD-PBE0's and HISS's are 8 to 9% over.", "cell": {"atoms": "Ga24 Zn48 O84", "side_Å": 12.54, "film's_density_g/cm³": 5.14}, "site": "cell 6, site 99, an O that was chosen at random, apart from its cell's others", "cell's_gap_eV": {"r²SCAN": 1.54, "HSE06": 2.76, "DD-PBE0": 3.98, "HISS": 3.66, "HSE06, relaxed": 2.77}, "calculated_static_permittivity_in_the_correction": 10.6, "charges": [{"charge": "+1", "starting_structures": "58, of which 8 went to another place or bonding", "hydrogen_is": "a hydroxyl", "hydrogen": [{"nearest_O_Å": 0.999, "next_O_Å": 1.72, "between_those_O_Å": 2.71, "nearest_O's_metals": "Ga at 1.89 Å (4 O), Zn at 2.03 Å (4 O)", "Bader_charge_e": 0.62}], "from_the_chosen_site_Å": 3.89, "film's_change": {"furthest_move": "Ga by 1.04 Å", "move_over_0.5_Å": "1 Ga, 1 O and 1 Zn", "bonds_broken": "1 Ga–O and 1 Zn–O", "bonds_made": "1 Ga–O and 2 Zn–O"}, "atoms_within_3.5_Å_xyz": "H 0.00 0.00 0.00; O 0.46 -0.66 0.59; O -0.62 1.06 -1.20; Ga 0.24 -0.14 2.40; Zn 1.77 -1.50 -0.71; Zn -2.39 0.51 -0.68; O -2.37 -1.41 -0.55; O -0.40 1.59 2.30; Zn 0.06 0.28 -2.85; Zn 1.25 2.32 1.46; O 1.98 -0.29 -2.27; Zn -0.29 2.92 -1.01; O 2.78 2.00 0.19; O -0.42 -1.61 -3.02; Zn 2.82 1.28 -1.56; Ga -1.64 -2.38 -1.96", "H's_wavenumbers_cm⁻¹": [3055, 1246, 858], "formation_energy_eV": {"r²SCAN": -0.42, "HSE06": -0.15, "DD-PBE0": 0.34, "HISS": 0.21, "HSE06, relaxed": -0.13}, "of_which_the_images'_correction_in_r²SCAN_eV": 0.15, "to_add_for_a_free_energy_eV": {"for its H, against 0.05 bar of H₂": {"100 °C": 0.44}}}, {"charge": "0", "searched_without": "any start from the hydroxyl beside trapped electrons, which with one electron may be a form too, and the lowest", "starting_structures": "2, of which 1 trapped their charge elsewhere in the film and 1 gave electrons to the conduction band", "no_form": "r²SCAN found none here, and the hybrids weren't tried."}, {"charge": "−1", "searched_as": "H⁻ on metal", "starting_structures": "45, of which 11 went to another place or bonding and 2 gave electrons to the conduction band", "hydrogen_is": "H on metal", "hydrogen": [{"nearest_O_Å": 2.583, "its_metals": "Ga at 1.56 Å (3 O)", "Bader_charge_e": -0.4}], "from_the_chosen_site_Å": 2.67, "film's_change": {"furthest_move": "O by 1.55 Å", "move_over_0.5_Å": "3 O, 1 Zn and 1 Ga", "bonds_broken": "1 Ga–O and 2 Zn–O", "bonds_made": "5 Zn–O"}, "atoms_within_3.5_Å_xyz": "H 0.00 0.00 0.00; Ga 1.02 1.15 0.23; Ga -1.41 -0.03 -1.95; O 0.18 -0.90 -2.41; O -2.54 -0.72 -0.51; O 2.65 0.42 0.83; O 0.91 2.52 -0.97; O 0.84 2.09 1.88; Zn 0.43 -2.65 -1.30; O -2.21 1.36 1.48; O -1.70 1.78 -1.77; O -0.87 -2.96 0.15; Zn -0.77 1.36 2.75; Zn 2.23 -0.74 -2.27; O 2.41 -2.14 -0.81; Zn -2.17 2.64 -0.01; Ga -3.19 -0.11 1.28", "H's_wavenumbers_cm⁻¹": [1932, 664, 625], "formation_energy_eV": {"r²SCAN": 0.98, "HSE06": 0.8, "DD-PBE0": 0.27, "HISS": 0.4, "HSE06, relaxed": 0.79}, "of_which_the_images'_correction_in_r²SCAN_eV": 0.1, "to_add_for_a_free_energy_eV": {"for its H, against 0.05 bar of H₂": {"100 °C": 0.31}}}, {"charge": "−1", "searched_as": "a hydroxyl beside two trapped electrons", "starting_structures": "85, of which 11 gave electrons to the conduction band, 17 went to another place or bonding and 2 trapped their charge elsewhere in the film", "hydrogen_is": "a hydroxyl", "hydrogen": [{"nearest_O_Å": 0.996, "next_O_Å": 1.68, "between_those_O_Å": 2.63, "nearest_O's_metals": "Zn at 2.00 Å (4 O), Zn at 2.06 Å (4 O), Ga at 2.12 Å (3 O)", "Bader_charge_e": 0.62}], "trapped_electrons": {"of_the_highest_filled_level": "Ga with 3 O has 45% (and gains 1.05 e)"}, "from_the_chosen_site_Å": 1.63, "film's_change": {"furthest_move": "Ga by 1.52 Å", "move_over_0.5_Å": "1 Ga", "bonds_broken": "1 Ga–O"}, "atoms_within_3.5_Å_xyz": "H 0.00 0.00 0.00; O 0.00 0.79 0.61; O -0.31 -0.96 -1.34; Zn -0.05 2.34 -0.74; Ga -1.77 0.37 1.71; Zn 1.49 0.91 1.93; O -2.65 -0.13 0.00; Ga 0.92 -0.27 -2.53; Zn -2.12 -0.19 -1.87; O 0.35 1.50 -2.52; Ga -0.37 -2.77 -0.99; O -1.22 -1.45 2.28; O 2.63 -0.47 -1.86; O 1.31 -3.19 -0.33", "H's_wavenumbers_cm⁻¹": [3119, 1094, 992], "trapped_electrons'_Kohn–Sham_level_eV": {"r²SCAN": -0.02, "HSE06": -0.5, "DD-PBE0": -1.47, "HISS": -0.86, "HSE06, relaxed": -0.63}, "formation_energy_eV": {"r²SCAN": 0.98, "HSE06": 0.8, "DD-PBE0": 0.4, "HISS": 0.75, "HSE06, relaxed": 0.78}, "of_which_the_images'_correction_in_r²SCAN_eV": 0.12, "to_add_for_a_free_energy_eV": {"for its H, against 0.05 bar of H₂": {"100 °C": 0.44}}, "relaxed_at_+1,_in_r²SCAN_at_the_lower_cutoff": {"over_the_form_given_at_+1_eV": 0.65, "film's_furthest_atom_from_its_first_place_Å": 0.39}}], "level_(+1/−1)_from_the_conduction_edge_eV": {"r²SCAN": 0.7, "HSE06": 0.47, "DD-PBE0": -0.04, "HISS": 0.1, "HSE06, relaxed": 0.46}, "that_level_with_each_form_at_−1_eV": {"searched as H⁻ on metal": {"r²SCAN": 0.7, "HSE06": 0.47, "DD-PBE0": -0.04, "HISS": 0.1, "HSE06, relaxed": 0.46}, "searched as a hydroxyl beside two trapped electrons": {"r²SCAN": 0.7, "HSE06": 0.48, "DD-PBE0": 0.03, "HISS": 0.27, "HSE06, relaxed": 0.46}}, "stable_charge_at_the_conduction_edge,_before_any_hop": {"r²SCAN": "+1", "HSE06": "+1", "DD-PBE0": "−1", "HISS": "+1", "HSE06, relaxed": "+1"}, "those_methods_agree_on_it": false, "notes": ["At charge +1, it settled outside the places or the bonding that were searched, and the values are for where it went.", "At charge +1, the film doesn't go back once the defect is undone, but in r²SCAN stays 0.64 eV over where it began.", "In the first form at −1, the film doesn't go back once the defect is undone, but in r²SCAN stays 0.55 eV over where it began.", "In the second form at −1, in r²SCAN, the highest filled level lies over the conduction edge or within 0.3 eV of it, so in a larger cell the band may take its electrons."], "note_on_the_runs": "A run of rough relaxations has up to four, with the time of all and the steps of the longest.", "run_times": ["rough r²SCAN relaxations of a search, in our DFT code, 58 runs (156 to 157 atoms): 73 to 2,343 s each on 4 vCPUs (AMD EPYC, Intel Xeon).", "relaxations with a learned potential, and not DFT, 2 runs (157 atoms): 6 s each on one shared H100.", "r²SCAN relaxation and single point, in our DFT code, 6 runs (156 to 157 atoms): 170 to 351 s each on 8 vCPUs (AMD EPYC, Intel Xeon).", "single points in HSE06, DD-PBE0, HISS, with the search for lower states, in our DFT code, 4 runs (156 to 157 atoms): 39 to 45 s each on one H100.", "HSE06 relaxation and single point, in our DFT code, 4 runs (156 to 157 atoms): 21 to 32 s each on one H100.", "r²SCAN force constants by finite differences, in our DFT code, 3 runs (157 atoms): 297 to 445 s each on 8 vCPUs (AMD EPYC, Intel Xeon).", "the molecule H₂ in each method, in our DFT code (2 atoms): 42 s on one H200.", "single points in r²SCAN, HSE06, DD-PBE0, HISS, with the search for lower states, in our DFT code (156 atoms): 105 s on one H100.", "single points in HSE06, with the search for lower states, in our DFT code (156 atoms): 33 s on one H100."]}